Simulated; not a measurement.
{"formula": "K3Gd(BO3)2", "space_group": "Pnnm", "property": "relaxed structure and formation energy", "method": {"name": "r²SCAN", "program": "dft", "known_error": "On oxides and halides in our tests, it missed measured formation enthalpies by 0.07 eV per atom and volumes by 1% on average. Its competing phases and elements may have used any of our builds. Put on one zero, their energies agreed within 0.13 meV per atom in nine of ten, but about one magnetic run in fifty ended in another state."}, "notes": ["A learned potential took the relaxation's first steps, and DFT finished it. No distortion of lower symmetry was looked for, except any that an order of spins or orbitals brings, so the crystal may be unstable against one.", "The hull is built from a list of measured and predicted phases of these elements, in the same method. Most of those were relaxed by a learned potential and then loosely by DFT, which in a few left the potential's cell as it was.", "A label such as K1 counts that element's sites, in the structure's order.", "The gap in r²SCAN is typically 20 to 30% too narrow, by our tests.", "r²SCAN can choose the wrong magnetic order, or give one to a crystal that really has none."], "caution": "Some of these results are doubtful; see the notes after them.", "values": {"formation_energy_eV_per_atom": -2.668, "energy_above_hull_meV_per_atom": 0, "cohesive_energy_eV_per_atom": 5.67, "band_gap_eV": 3.7, "gap_is_direct": true, "least_direct_gap_eV": 3.7, "density_g_per_cm3": 3.61, "volume_Å3_per_atom": 15.02, "magnetic_order": "ferromagnetic", "kind_of_order_is_decided_in_this_method": false, "net_moment_μB_per_formula_unit": 7.0, "dimensions_of_bonding": 3, "is_polar": false, "nearest_neighbours_Å": {"B–O": 1.38, "Gd–O": 2.29, "K–O": 2.73}, "neighbours": {"K1": "6 O (4 at 2.73 and 2 at 2.78 Å)", "K2": "9 O (6 at 2.77 to 2.81 and 3 at 3.26 to 3.44 Å) [1 more O at 3.86 Å]", "Gd": "6 O (2 at 2.29 and 4 at 2.30 Å) [GdO₆ octahedron]", "B": "3 O at 1.38 Å", "O1": "1 B at 1.38 Å, 1 Gd at 2.29 Å and 4 K (1 at 2.78, 2 at 2.81 and 1 at 3.44 Å)", "O2": "1 B at 1.38 Å, 1 Gd at 2.30 Å and 4 K (3 at 2.73 to 2.78 and 1 at 3.26 Å)"}, "shortest_distances_of_other_pairs_Å": {"K–B": 3.16, "K–Gd": 3.42, "K–K": 3.51}, "lowest_mixture_of_other_formulas": [{"formula": "K4B2O5", "space_group": "C2/c", "share_of_atoms": 0.458, "formation_energy_eV_per_atom": -2.24, "structure_is_by_analogy": true}, {"formula": "KBO2", "space_group": "R-3c", "share_of_atoms": 0.333, "formation_energy_eV_per_atom": -2.467, "structure_is_from": "the Materials Project"}, {"formula": "Gd2O3", "space_group": "Ia-3", "share_of_atoms": 0.208, "formation_energy_eV_per_atom": -3.722, "structure_is_from": "the Materials Project"}], "energy_above_that_mixture_meV_per_atom": -43}, "structure": {"cell": {"a": 6.837, "b": 9.46, "c": 5.574}, "sites": [["K", "2a", 0, 0, 0], ["K", "4g", 0.229, 0.3319, 0], ["Gd", "2d", 0, 0.5, 0.5], ["B", "4g", 0.238, 0.6658, 0], ["O", "4g", 0.3038, 0.804, 0], ["O", "8h", 0.2038, 0.5967, 0.2147]], "relaxed_in": "r²SCAN", "before_relaxation": {"source": "a guess, made by putting other elements into another crystal's structure, and relaxing or resizing it with learned potentials", "space_group": "Pnnm", "cell": {"a": 6.868, "b": 9.449, "c": 5.573}, "sites": [["K", "2a", 0, 0, 0], ["K", "4g", 0.2252, 0.3321, 0], ["Gd", "2d", 0, 0.5, 0.5], ["B", "4g", 0.2371, 0.6665, 0], ["O", "4g", 0.3039, 0.8047, 0], ["O", "8h", 0.2022, 0.5974, 0.215]]}}, "notes_on_the_results": {"notes": ["The lowest orders that were compared lie within 1 meV per magnetic atom of each other, so in this method the crystal would order only below about 10 K, if at all, unless other pairs of spins couple more strongly.", "Through its 6 O, Gd shares corners with 6 B. Through its 3 O, B shares corners with 3 Gd. That count leaves out K.", "The formation energy is relative to bcc K, ferromagnetic hcp Gd, α-rhombohedral B and O₂ molecules.", "Another structure of this formula, one from the Materials Project in space group Pnma, lies 3 meV per atom below the crystal, which counts as a tie, and its volume is about 2% smaller.", "The relaxed crystal is itself among the listed phases, one built by analogy with a form of K₃TbB₂O₆.", "The magnetic order is undecided, since the lowest states are too close to rank with confidence.", "The band gap is direct, at Γ. Both edges of the gap belong to the majority spin."]}, "run_times": {"relaxation_and_ground_state": ["The learned potential PET-OMat, first guess at the structure, which DFT may not use (24 atoms): 9 s on 4 vCPUs (AMD EPYC).", "r²SCAN single point, 5 runs (24 atoms, spin-polarised): from 26 s (24 k-points, light settings) to 34 s (32 k-points, light settings) on 4 vCPUs (Intel Xeon), summing to 2.5 min.", "r²SCAN single point, 6 runs (spin-polarised): from 10 s (48 atoms, 12 k-points, light settings) to 46 s (24 atoms, 120 k-points) on 16 vCPUs, summing to 1.9 min.", "r²SCAN relaxation (24 atoms, 36 k-points, spin-polarised, 6 steps): 29 s on 16 vCPUs (Intel Xeon).", "r²SCAN single point with band energies, 2 runs (24 atoms, 120 k-points, spin-polarised): 25 s (bands at 4 k-points) and 31 s (bands at 55 k-points) on 16 vCPUs (Intel Xeon).", "Together these used 63 vCPU-minutes."]}}